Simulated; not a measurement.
{"formula": "FeSn2F6", "space_group": "P2_1/c", "property": "altermagnetism and spin splitting", "method": {"name": "r²SCAN+U (U = 2.5 eV on Fe)", "program": "dft", "known_error": "Its classing of a given order agreed with a second analysis for all 137 antiferromagnets in our tests, and r²SCAN overstated the largest splitting by 40% in the one metal that we set against photoemission (Yang et al., arXiv:2405.12575)."}, "notes": ["These values belong to the calculated collinear order, which may well not be the real one, and another order would have others.", "The splittings leave out spin–orbit coupling, and are between each band and the same band of the other spin at its k-point. A mean splitting is over a mesh of 251 k-points that is skewed to keep off the planes where symmetry allows no splitting. Bands are paired in order of energy, which understates a splitting where they cross.", "The remaining notes are on the crystal's structure and ground state.", "In our tests on five chlorides and bromides, the gap in r²SCAN with a U was up to 1.5 eV too narrow. We have tested no fluoride, whose gap may be several eV too narrow.", "r²SCAN+U can choose the wrong magnetic order, or give one to a crystal that really has none."], "caution": "Some of these results are doubtful; see the notes after them.", "structure": {"cell": {"a": 5.681, "b": 7.843, "c": 9.237, "beta": 123.97}, "sites": [["Fe", "2a", 0, 0, 0], ["Sn", "4e", 0.2807, 0.1265, 0.7489], ["F", "4e", 0.1945, 0.1158, 0.2443], ["F", "4e", 0.2891, 0.6914, 0.605], ["F", "4e", 0.308, 0.131, 0.9849]], "relaxed_in": "r²SCAN+U (U = 2.5 eV on Fe)", "starting_structure": "a calculated one from the Alexandria database"}, "values": {"is_altermagnet": true, "largest_spin_moment_within_a_sphere_μB": 3.47, "wave_type": "d", "mean_splitting_in_the_top_1_eV_of_filled_states_eV": 0.0, "mean_splitting_in_the_bottom_1_eV_of_empty_states_eV": 0.019, "largest_splitting_in_those_filled_states_eV": 0.002, "is_clearly_below_other_sorts_of_order": false, "best_other_order_less_best_altermagnet_meV_per_magnetic_atom": 0.0}, "ground_state": {"method": "r²SCAN+U", "program": "dft", "energy_above_hull_meV_per_atom": 35, "magnetic_order": "antiferromagnetic", "kind_of_order_is_decided_in_this_method": false}, "notes_on_the_results": {"notes": ["In the calculated order, spins are parallel out to 5.68 Å, and opposed in all of the Fe–Fe pairs at 6.06 Å and in all at 6.30 Å. The real crystal's pattern can be another.", "It is an altermagnet, of d-wave type. No translation or inversion takes one spin's atoms to the other's, but a twofold screw rotation does. So the two spins' bands are split, with a sign that changes across two surfaces through Γ. Of the orders that were searched, the best that isn't an altermagnet lies within 0.5 meV per Fe of it, which is too close to rank. That compares the best order of each sort on the structure and k-points of the search's rougher runs, and so leaves out what each gains by relaxing. An order that alternates from cell to cell is no altermagnet. For each of the 7 distinct ways to double the cell, the one that is most like this order was also run, with no atom moved from this order's own relaxed structure. The lowest of those, which alternates across the (100) planes, lies within 0.5 meV per Fe of it, which is too close to rank. The energy that is given for the best other order counts the lowest of the doubled cells too.", "The remaining notes are on the crystal's structure and ground state.", "The magnetic order is undecided, since the lowest states are too close to rank with confidence."]}, "run_times": {"this_property": ["r²SCAN+U single point with band energies (18 atoms, 112 k-points, bands at 125 k-points, spin-polarised): 31 s on 16 vCPUs (AMD EPYC).", "r²SCAN+U single point, 8 runs (spin-polarised): from 18 s (18 atoms, 64 k-points) to 34 s (36 atoms, 32 k-points) on 16 vCPUs (AMD EPYC), summing to 3.5 min.", "Together these used 64 vCPU-minutes."]}}